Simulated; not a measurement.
{"formula": "Ag3PO4", "space_group": "Pmn2_1", "property": "electric field gradients and quadrupole couplings", "method": {"name": "r²SCAN", "program": "dft", "known_error": "In our tests on 74 crystals, 83 quadrupole couplings of various elements lay typically 10% from the measured ones, and within 25% four times in five, though small ones can be far off."}, "notes": ["The gradients are for atoms at rest. Vzz is the tensor's principal value of largest size. A coupling is the size of eQVzz/h, for the isotope's tabulated quadrupole moment Q (Stone, IAEA, INDC(NDS)-0833, 2021). A site's number counts its element's sites in the structure's order.", "The remaining notes are on the crystal's structure and ground state.", "r²SCAN puts Cu's and Ag's filled d levels too high, so such a compound's gap is typically 0.8 to 1.5 eV too narrow, and can close."], "caution": "Some of these results are doubtful; see the notes after them.", "structure": {"cell": {"a": 6.976, "b": 5.809, "c": 5.454}, "sites": [["Ag", "2a", 0, 0.1972, 0], ["Ag", "4b", 0.2304, 0.615, 0.0356], ["P", "2a", 0, 0.8699, 0.5082], ["O", "2a", 0, 0.1296, 0.5685], ["O", "2a", 0, 0.8379, 0.2267], ["O", "4b", 0.1802, 0.7562, 0.6219]], "relaxed_in": "r²SCAN", "starting_structure": "a calculated one from the Alexandria database"}, "values": {"sites": {"Ag1": {"Vzz_1e21_V_per_m2": 8.59, "asymmetry": 0.34}, "Ag2": {"Vzz_1e21_V_per_m2": -5.62, "asymmetry": 0.87}, "P": {"Vzz_1e21_V_per_m2": -0.48, "asymmetry": 0.88}, "O1": {"Vzz_1e21_V_per_m2": 8.89, "asymmetry": 0.05, "Vzz_axis": "towards a neighbouring P", "isotope": "17O", "quadrupole_coupling_size_MHz": 5.5, "highest_NQR_line_MHz": 1.65}, "O2": {"Vzz_1e21_V_per_m2": 8.77, "asymmetry": 0.09, "Vzz_axis": "towards a neighbouring P", "isotope": "17O", "quadrupole_coupling_size_MHz": 5.43, "highest_NQR_line_MHz": 1.63}, "O3": {"Vzz_1e21_V_per_m2": 9.49, "asymmetry": 0.11, "Vzz_axis": "towards a neighbouring P", "isotope": "17O", "quadrupole_coupling_size_MHz": 5.88, "highest_NQR_line_MHz": 1.76}}}, "ground_state": {"method": "r²SCAN", "program": "dft", "energy_above_hull_meV_per_atom": 24, "magnetic_order": "none"}, "notes_on_the_results": {"notes": ["By Löwdin's projections, O1's p orbital along the axis of Vzz holds 1.57 electrons, and the two across it 1.79 each on average; O2's p orbital along the axis of Vzz holds 1.57 electrons, and the two across it 1.79 each on average; O3's p orbital along the axis of Vzz holds 1.56 electrons, and the two across it 1.79 each on average. These counts move charge from anions to cations, so they compare only between sites with like neighbours, and to about 0.03 electron. In our tests such counts followed large changes of a gradient, but not always those of about 10%.", "Where the asymmetry is near 1, Vzz's sign and axis say little.", "The remaining notes are on the crystal's structure and ground state.", "The crystal lies 24 meV per atom above another structure of this formula, one built by analogy with a form of Ag₃VO₄, in space group C2/c.", "Another structure of this formula, a measured one (COD 1007043) in space group P-43n, lies 12 meV per atom below the crystal."]}, "run_times": {"this_property": ["r²SCAN single point with electric field gradients (16 atoms, 200 k-points): 35 s on 4 vCPUs (AMD EPYC).", "r²SCAN single point (16 atoms, 200 k-points): 43 s on 4 vCPUs (AMD EPYC).", "Together these used 5.2 vCPU-minutes."]}}